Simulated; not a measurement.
{"formula": "Ta2PtAl3", "space_group": "P6_3/mmc", "property": "relaxed structure and formation energy", "method": {"name": "r²SCAN", "program": "dft", "known_error": "On alloys and other crystals with few anions or none in our tests, it missed measured formation enthalpies by 0.05 eV per atom and volumes by 1.5% on average. Its competing phases and elements may have used any of our builds. Put on one zero, their energies agreed within 0.13 meV per atom in nine of ten, but about one magnetic run in fifty ended in another state."}, "notes": ["A learned potential took the relaxation's first steps, and DFT finished it. No distortion of lower symmetry was looked for, except any that an order of spins or orbitals brings, so the crystal may be unstable against one.", "The values with spin–orbit coupling rest on a further run, with no atom moved. All the others leave it out.", "The hull is built from a list of measured and predicted phases of these elements, in the same method. Most of those were relaxed by a learned potential and then loosely by DFT, which in a few left the potential's cell as it was.", "In our tests the cohesive energies of 22 transition metals missed by 0.4 eV per atom on average, and a compound carries its elements' errors in proportion.", "The states at the Fermi level are averaged over about 0.1 eV.", "The formation energy is relative to bcc Ta, fcc Pt and fcc Al.", "Our list of phases has no other structure of this formula, so none was compared."], "structure": {"cell": {"a": 5.164, "c": 7.997}, "sites": [["Ta", "4f", "1/3", "2/3", 0.0717], ["Pt", "2a", 0, 0, 0], ["Al", "6h", 0.8289, 0.6578, 0.25]], "relaxed_in": "r²SCAN", "before_relaxation": {"source": "a calculated one from the Alexandria database", "space_group": "P6_3/mmc", "cell": {"a": 5.199, "c": 8.023}, "sites": [["Ta", "4f", "1/3", "2/3", 0.0729], ["Pt", "2a", 0, 0, 0], ["Al", "6h", 0.8285, 0.657, 0.25]]}}, "values": {"formation_energy_eV_per_atom": -0.699, "energy_above_hull_meV_per_atom": 0, "cohesive_energy_eV_per_atom": 6.09, "band_gap_eV": 0.0, "states_at_fermi_level_per_eV_per_atom": 0.28, "unenhanced_sommerfeld_coefficient_mJ_per_K2_per_mol_of_atoms": 0.66, "density_g_per_cm3": 11.47, "volume_Å3_per_atom": 15.39, "magnetic_order": "none", "formation_energy_with_spin_orbit_eV_per_atom": -0.696, "band_gap_with_spin_orbit_eV": 0.0, "states_at_fermi_level_with_spin_orbit_per_eV_per_atom": 0.29, "dimensions_of_bonding": 3, "is_polar": false, "nearest_neighbours_Å": {"Al–Al": 2.51, "Pt–Al": 2.52, "Ta–Ta": 2.85}, "neighbours": {"Ta": "4 Ta (1 at 2.85 and 3 at 3.19 Å), 9 Al at 2.95 Å and 3 Pt at 3.04 Å", "Pt": "6 Al at 2.52 Å and 6 Ta at 3.04 Å [icosahedron]", "Al": "4 Al (2 at 2.51 and 2 at 2.65 Å), 2 Pt at 2.52 Å and 6 Ta at 2.95 Å [icosahedron]"}, "shortest_distances_of_other_pairs_Å": {"Pt–Pt": 4.0}, "lowest_mixture_of_other_formulas": [{"formula": "Ta2Al", "space_group": "P4_2/mnm", "share_of_atoms": 0.45, "formation_energy_eV_per_atom": -0.302, "structure_is_from": "the Materials Project"}, {"formula": "Pt2Al3", "space_group": "P-3m1", "share_of_atoms": 0.417, "formation_energy_eV_per_atom": -1.083, "structure_is_from": "the Materials Project"}, {"formula": "TaAl3", "space_group": "I4/mmm", "share_of_atoms": 0.133, "formation_energy_eV_per_atom": -0.369, "structure_is_from": "the Materials Project"}], "energy_above_that_mixture_meV_per_atom": -63}, "notes_on_the_results": {"notes": ["The relaxed crystal is itself among the listed phases, one from OQMD.", "No lower state came from starting with parallel spins.", "Its electrons could fill whole bands, but these overlap the next by at least 0.94 eV."]}, "run_times": {"relaxation_and_ground_state": ["The learned potential PET-MAD, first guess at the structure, which DFT may not use (12 atoms): 18 s on 4 vCPUs (AMD EPYC).", "r²SCAN single point, 5 runs (12 atoms): from 7 s (245 k-points, light settings) to 13 s (700 k-points) on 4 vCPUs (Intel Xeon), summing to 55 s.", "r²SCAN relaxation (12 atoms, 245 k-points, 5 steps): 24 s on 16 vCPUs (Intel Xeon).", "r²SCAN single point with band energies (12 atoms, 320 k-points, bands at 129 k-points): 11 s on 16 vCPUs (Intel Xeon).", "r²SCAN single point with density of states (12 atoms, 144 k-points, 1,152-point k-mesh for the density of states): 11 s on 4 vCPUs (Intel Xeon).", "r²SCAN+SOC single point with density of states (12 atoms, 144 k-points, 1,152-point k-mesh for the density of states): 77 s on 16 vCPUs (Intel Xeon).", "Together these used 35 vCPU-minutes."]}}